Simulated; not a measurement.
{"formula": "Ba2Pt3AuSn4", "space_group": "P-4m2", "property": "plasma frequency and Fermi velocity", "method": {"name": "r²SCAN", "program": "The DFT code and BoltzTraP2 26.3.1", "known_error": "In our tests on 28 metals, its plasma frequencies missed the measured ones by 13% in the median and were mostly too high, most of all in the magnets Fe and FeSn, at 1.7 and 2.6 times the measured."}, "notes": ["BoltzTraP2 interpolated the bands from 550 irreducible k-points. The sums over the Fermi surface are at 300 K, without spin–orbit coupling. The plasma frequency is Drude's, unscreened. All electrons are taken to have one mean free path λ, which isn't calculated. Correlations that make electrons heavier are left out."], "values": {"plasma_frequency_eV": 4.2, "rms_fermi_velocity_1e5_m_per_s": 5.85, "resistivity_times_mean_free_path_1e-16_ohm_m2": 17.4, "lowest_plasma_frequency_eV": 3.14, "highest_plasma_frequency_eV": 4.64, "resistivity_times_mean_free_path_along_best_axis_1e-16_ohm_m2": 13.7, "resistivity_times_mean_free_path_along_worst_axis_1e-16_ohm_m2": 37.6}, "structure": {"cell": {"a": 4.822, "c": 10.621}, "sites": [["Ba", "2g", 0, 0.5, 0.2467], ["Pt", "1a", 0, 0, 0], ["Pt", "2g", 0, 0.5, 0.6205], ["Au", "1b", 0.5, 0.5, 0], ["Sn", "1c", 0.5, 0.5, 0.5], ["Sn", "1d", 0, 0, 0.5], ["Sn", "2g", 0, 0.5, 0.8748]], "relaxed_in": "r²SCAN", "starting_structure": "a calculated one from the Alexandria database"}, "ground_state": {"method": "r²SCAN", "program": "dft", "energy_above_hull_meV_per_atom": 15, "magnetic_order": "none"}, "notes_on_the_results": {"notes": ["The plasma frequency is 4.64 eV in the ab plane and 3.14 along c, with a root mean square of 4.20. On their own k-mesh, these sums have 0.49 states per eV and atom at the Fermi level.", "The resistivity times λ is 13.7 × 10⁻¹⁶ Ω m² in the ab plane and 37.6 along c, with a harmonic mean of 17.4."]}, "run_times": {"this_property": ["r²SCAN single point with band energies (10 atoms, 192 k-points, bands at 40 k-points): 30 s on 4 vCPUs (AMD EPYC).", "r²SCAN single point with band energies, 6 runs (10 atoms, 192 k-points): from 16 s (bands at 93 k-points) to 43 s (bands at 320 k-points) on 16 vCPUs (AMD EPYC), summing to 3.2 min.", "BoltzTraP2, band interpolation and Boltzmann transport, 4 runs (10 atoms, 6 bands): from 4 s (40 irreducible k-points) to 7 s (550 irreducible k-points) on 4 vCPUs (Intel Xeon), summing to 21 s.", "Together these used 55 vCPU-minutes."]}}